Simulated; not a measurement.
{"formula": "BaPd3Ag9", "space_group": "C2/m", "property": "optical response and colour of a metal", "method": {"name": "r²SCAN", "program": "dft", "known_error": "In our tests on 21 metals, its reflectance near 633 nm missed the measured one by 4 percentage points in the median, but by 19 to 28 in copper, TiN and AuAl₂, and in an earlier test by 38 in VN."}, "notes": ["The spectrum is that of independent particles, without local fields or spin–orbit coupling. The free electrons' damping isn't calculated, but taken as 0.1 eV. The transitions between bands are smeared by 0.1 eV, and their lifetimes, which would smooth peaks and dips, are left out.", "A reflectance is a flat surface's at normal incidence, and the colour is that of its mirror reflection in daylight. They and ε are means over polarisations. The film is free-standing and has that mean ε, and the sunlight is AM1.5G. The sphere is far smaller than the wavelength, and a value for a range is a mean over photon energy.", "r²SCAN puts the filled d bands of Ag too high, so any transitions from them begin too low, in a true metal by some tenths of an eV.", "The lowest plasmon is taken as the first energy at which ε₁ rises through zero with an ε₂ under 2, or under 5 if that zero is sharp."], "values": {"unscreened_plasma_energy_of_free_electrons_eV": 4.77, "least_unscreened_plasma_energy_over_polarisations_eV": 4.63, "polarisation_of_plasmon_and_onset": "none, as they are those of the mean ε", "lowest_plasmon_eV": null, "interband_onset_eV": null, "reflectance_percent": {"450 nm": 49, "550 nm": 55, "633 nm": 61, "650 nm": 62}, "permittivity_at_633_nm": {"ε1": -7.0, "ε2": 10}, "interband_ε2": {"0.5 eV": 55, "0.75 eV": 41, "1 eV": 39, "1.25 eV": 21, "1.5 eV": 15, "2 eV": 10, "3 eV": 7.6, "5 eV": 3.9}, "plasmonic_quality_−ε1/ε2_at_633_nm": 0.67, "colour_CIELAB": {"L*": 79, "a*": 3, "b*": 6, "C*": 7}, "sunlight_absorbed_by_an_opaque_piece_percent": 34, "daylight_through_a_10_nm_film_percent": 39, "width_of_hyperbolic_range_eV": 0.0, "absorption_of_a_small_sphere_in_water_um2_per_um3": {"400 to 700 nm": 28, "700 to 1350 nm": 5.2}, "mean_interband_ε2_from_800_to_2500_nm": 33}, "structure": {"cell": {"a": 5.509, "b": 13.381, "c": 7.17, "beta": 110.89}, "sites": [["Ba", "2a", 0, 0, 0], ["Pd", "2c", 0, 0, 0.5], ["Pd", "4e", 0.25, 0.25, 0], ["Ag", "2d", 0, 0.5, 0.5], ["Ag", "8j", 0.1112, 0.3855, 0.2271], ["Ag", "8j", 0.1558, 0.1782, 0.3502]], "relaxed_in": "r²SCAN", "starting_structure": "a calculated one from the Alexandria database"}, "ground_state": {"method": "r²SCAN", "program": "dft", "energy_above_hull_meV_per_atom": 29, "magnetic_order": "none"}, "notes_on_the_results": {"notes": ["The free electrons' plasma energy is 4.77 eV (5.0 at 32° from a, 4.7 at 11° from c and 4.6 along b). The mean ε₁ first rises through zero at 7.07 eV, but with an ε₂ of 2.1 that is too damped to count as a plasmon. With such a loss a zero counts only if its width is under a fifth of its energy, and this one's width is 3.20 eV. The mean ε has no plasmon up to 24 eV.", "The mean ε₂ of the transitions between bands is already over 1 at 0.3 eV, the lowest energy that is looked at, so no onset is given.", "At 633 nm, depending on the polarisation, the reflectance runs from 58 to 62%, a contrast of 4 points.", "The absorption of a small sphere of it in water has no strong, clear peak between 0.5 and 5 eV, but rises to 95 μm² per μm³ by 5 eV. The sphere's plasmon needs ε₁ near −3.5 and a small ε₂.", "From 6.97 eV to 7.36 eV, ε₁ is negative for one polarisation and positive for another, and that is the widest of several such stretches. But to count as hyperbolic it has to be larger in size than ε₂ in both, and no such range is 0.05 eV wide. Within that stretch it comes nearest at 7.13 eV, where ε is −0.20 + 2.0i at 6° from a and 0.22 + 2.2i nearly perpendicular to the ab plane."]}, "run_times": {"this_property": ["r²SCAN single point with independent-particle optics (13 atoms, 240 k-points, 211 bands, k·p interpolation between the k-points): 83 s on 16 vCPUs (AMD EPYC)."]}}